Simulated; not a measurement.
{"property": "adsorption energy", "adsorbate": "SiMe3(NHSiMe3)", "adsorbate_name": "hexamethyldisilazane", "adsorbate_formula": "C6H19NSi2", "surface": "Mo(110), with half a layer of O in threefold hollows (2×1)", "series": ["Adsorption of trimethylsilyl compounds, Me3SiX, on Mo(110), with half a layer of O in threefold hollows (2×1), changing the group X", "Adsorption of SiMe3(NHSiMe3) on metals with adsorbed O, changing the metal, with its usual cover of O", "Adsorption of SiMe3(NHSiMe3) on the metals, nitrides and oxides that meet in selective deposition, changing the surface"], "definition": "The energy of the slab with one adsorbate, less those of the relaxed clean slab and the free adsorbate, so that a negative one means binding. It has no zero-point, thermal or spin–orbit term.", "method": "Plane-wave PAW DFT, with a dipole correction and Gaussian smearing of 0.2 eV, extrapolated to none. r²SCAN+rVV10 relaxed the slabs at a cutoff of 570 eV with a Γ-centred 3×3 mesh. rev-vdW-DF2 and vdW-DF2 each relaxed the lowest structure and its references again, with no search of its own (so a looser form may be lower in it) and with the slab scaled to its own lattice, at 510 eV (570 for vdW-DF2). The free adsorbate is in a box, at Γ with 0.01 eV of smearing, relaxed from a conformer that the learned potential OrbMol chose. The DFT code's cutoffs are the middle of a smooth edge, and its single points have its search for lower electronic states. The slab's runs have no spin.", "slab": "The slab was cut from the bulk crystal, with 4 atomic layers. The lowest 2 are held at the bulk's places. Its cell has 64 Mo and 8 O, and one adsorbate on one side, which is 0.89 per nm².", "search": "The learned potential PET-MAD with D3 and another learned potential proposed poses from 240 starts and 48 further moves. DFT took a few steps in 10 trials, and went on to relax 4. The search was for the whole molecule, and didn't look for its reactions, whose products may lie much lower. Starts were put in contact, so a barrier may lie between the gas and a structure here.", "known_errors": "This sort of face wasn't checked against measurements. On others r²SCAN+rVV10 mostly bound small adsorbates too strongly, with mean errors of 23% for atoms, radicals and CO on bare metals, 31% for other molecules there and 41% on bare conducting compounds. Against the RPA on its own structures, on Cu, Ru, Mo and TiN, r²SCAN+rVV10 bound molecules more strongly by 0.42 eV on average (44%, in 38 cases), and atoms and radicals by 0.45 eV (12%, in 17). rev-vdW-DF2 did so by 21% and 13%. In 70 random cases, two searches that were at least as thorough as this one differed by over 0.05 eV in five (by up to 1.2 eV, or about 50%), and in a sixth only one of them found a minimum with the molecule whole. So a lower structure is missed in a few per cent or more. In 25 cases, 1.3 to 2 times the area moved the energy by 0.02 eV on average (1%), and 0.19 at most. On ten metallic faces two more held layers moved CO's and O's energies by 0.06 eV on average (2%), and by 0.13 at most.", "notes": ["The pattern of O is borrowed from W(110)."], "adsorption_energy_eV": {"r²SCAN+rVV10": -0.93, "rev-vdW-DF2": -0.77, "vdW-DF2": -0.73}, "agreement": "The 3 functionals agree on the sign. They span 0.20 eV, or 22% of r²SCAN+rVV10's value.", "log10_of_the_desorption_rate_per_s": {"about": "Only an estimate, which takes the binding energy for the barrier. Its prefactor of 1e16 per second is assumed, and could be off by two or three powers of ten. Each 0.1 eV of error in the energy is about another, and r²SCAN+rVV10 mostly binds too strongly, so the true rate is probably higher, and may lie outside the range. A reaction may come first.", "150 °C": {"r²SCAN+rVV10": 5, "range_over_the_functionals": [5, 7]}, "300 °C": {"r²SCAN+rVV10": 8, "range_over_the_functionals": [8, 10]}}, "in_r²SCAN+rVV10": {"geometry": {"about": "A bond here is a distance within 0.4 Å of the sum of two covalent radii, or 0.3 Å with H, and a partial one within about 0.7 Å.", "binding": "Its H is near enough to the surface's Mo for a long or partial bond.", "bonds_to_the_surface": {"adsorbate H (which had bonds to 1 C) to surface Mo (which had 1 O among its neighbours)": {"ang": [2.55], "bond_index_ICOBI": [0.02]}}, "height_of_its_lowest_C_over_the_outermost_O_ang": 2.11, "its_most_changed_bonds_free_and_adsorbed_ang": {"C–H": [[1.092, 1.104], [1.093, 1.105], [1.092, 1.094], [1.092, 1.094]], "Si–C": [[1.872, 1.883], [1.871, 1.877], [1.869, 1.865], [1.869, 1.867]]}, "largest_move_in_the_slab_but_for_H_ang": {"O": 0.02}, "shortest_distance_to_its_periodic_images_ang": 3.83}, "parts_of_the_energy_eV": {"straining_the_slab": 0.01, "straining_the_adsorbate": 0.06, "between_its_periodic_images_without_the_slab": -0.02, "joining_the_two_in_those_shapes": -0.98}, "rVV10's_term_within_the_whole_eV": -0.68, "bader_charges_e": {"net_on_the_adsorbate's_atoms": 0.03, "at_its_closest_bonds_before_and_after": {"adsorbate H (which had bonds to 1 C)": [0.0, -0.07], "surface Mo (which had 1 O among its neighbours)": [0.37, 0.39]}}, "dipole_of_the_free_adsorbate_debye": 0.47, "work_function_clean_and_covered_eV": [5.17, 4.68], "d_band_centre_of_the_clean_site_from_the_fermi_level_eV": {"Mo": -0.37}, "other_relaxed_structures": [{"binding": "Its H is near enough to the surface's Mo for a long or partial bond. It donates 1 hydrogen bond.", "closest_bonds": ["adsorbate H (which had bonds to 1 C) to surface Mo (which had 1 O among its neighbours), 2.44 Å"], "energy_from_the_same_zero_eV": -0.91}], "structure": {"about": "In Å, from the slab's nearest atom, with z along the outward normal.", "cell_ang": [[10.891, 0.0, 0.0], [-3.63, 10.268, 0.0], [0.0, 0.0, 32.0]], "adsorbate": ["Si -0.94 -1.84 3.26", "C -1.52 -3.26 2.17", "H -1.47 -2.91 1.12", "H -0.89 -4.15 2.25", "H -2.56 -3.54 2.36", "C 0.90 -1.61 3.12", "H 1.17 -1.19 2.15", "H 1.44 -2.56 3.23", "H 1.27 -0.94 3.90", "C -1.41 -2.25 5.02", "H -2.49 -2.34 5.15", "H -1.05 -1.49 5.71", "H -0.97 -3.21 5.31", "C -4.59 -0.83 3.21", "Si -3.18 0.39 3.28", "C -3.06 1.09 5.01", "C -3.48 1.82 2.09", "N -1.71 -0.36 2.76", "H -4.69 -1.27 2.21", "H -5.54 -0.34 3.45", "H -4.45 -1.64 3.92", "H -2.90 0.30 5.75", "H -2.23 1.79 5.10", "H -3.98 1.62 5.29", "H -4.46 2.28 2.22", "H -3.45 1.39 1.08", "H -2.71 2.59 2.15", "H -1.15 0.18 2.12"], "nearest_atoms_of_the_slab": ["O 0.00 0.00 0.00", "Mo -2.33 1.73 -1.18", "Mo -0.52 -3.41 -1.19", "O 0.92 -2.57 -0.02", "O -4.54 -2.57 -0.01", "Mo -4.93 1.63 -1.13", "O -5.46 -0.01 -0.02", "O -0.90 2.57 0.00", "Mo -3.11 -3.51 -1.13", "O -6.36 2.57 -0.01", "O -3.64 -5.14 -0.02", "Mo -1.42 -0.83 -1.19", "Mo -4.02 -0.95 -1.13", "Mo 1.43 -0.94 -1.13", "O -1.83 5.13 -0.01", "Mo -3.24 4.30 -1.20"]}}, "as_the_other_functionals_relaxed_it": {"rev-vdW-DF2": {"lattice_longer_by_percent": 0.1, "binding": "No atom of it is within bonding distance of the surface, and it has no ordinary hydrogen bond.", "distance_from_its_H_to_Mo_ang": 2.58}, "vdW-DF2": {"lattice_longer_by_percent": 2.7, "binding": "No atom of it is within bonding distance of the surface, and it has no ordinary hydrogen bond.", "distance_from_its_H_to_Mo_ang": 2.8}}, "orbital_levels_from_the_vacuum_eV": {"about": "An empty level within 1.2 eV of the vacuum is left out.", "r²SCAN+rVV10": {"free_adsorbate": {"highest_filled": -5.75}}}, "runs_below": "They are those on the slab with its adsorbate, and any that ran out of memory. The references' had like inputs, and are left out with their warnings. The first steps were stopped after six on purpose, which the DFT code can call a failure.", "run_times": ["run in the DFT code that needed more memory, 10 runs: 43 to 228 s each on 8 vCPUs (AMD EPYC, Intel Xeon).", "relaxations with a learned potential, and not DFT (100 atoms): 37 s on one shared H100.", "search for poses with the learned potential PET-MAD-S 1.6.0 and D3 (100 atoms): 1,050 s on 16 vCPUs (Intel Xeon).", "r²SCAN+rVV10 first steps from several poses in the DFT code, 3 runs (100 atoms): 567 to 1,435 s each on 16 vCPUs (AMD EPYC).", "r²SCAN+rVV10 relaxation, 4 runs (100 atoms): 98 to 885 s each on 16 vCPUs (AMD EPYC).", "r²SCAN+rVV10 single point, 4 runs (100 atoms): 205 to 561 s each on 16 vCPUs (AMD EPYC).", "rev-vdW-DF2 relaxation (100 atoms): 414 s on 8 vCPUs (AMD EPYC).", "rev-vdW-DF2 single point (100 atoms): 89 s on 16 vCPUs (AMD EPYC).", "vdW-DF2 relaxation (100 atoms): 317 s on 16 vCPUs (AMD EPYC).", "vdW-DF2 single point (100 atoms): 98 s on 16 vCPUs (AMD EPYC)."]}